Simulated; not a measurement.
{"property": "hyperfine couplings of a paramagnetic defect, as ESR and ENDOR would see them", "host": "rutile GeO₂", "formula": "GeO2", "defect": "Tc on a site of Ge", "symbol": "Tc_Ge", "charge": -1, "spin_S": "1", "method": "Every coupling is calculated by DFT, and not measured, in the plane-wave PAW program VASP 6.6.1 (a patched build), with the tensors as in Szász, Hornos, Marsman and Gali (Phys. Rev. B 88, 075202). Each is under its method's name: the screened hybrid HSE06; DD-PBE0, an unscreened hybrid with a share of 1/ε∞ = 0.249 of exact exchange (with ε∞ from r²SCAN in our DFT code); the meta-GGA r²SCAN; or the GGA PBEsol. With less exact exchange a trapped carrier tends to spread further. The cell has 144 sites, on r²SCAN's lattice from our DFT code, with one mean-value k-point, a cutoff of 400 eV and the PAW files Ge_d_GW, O and Tc_sv_GW. The starting structure and the spin came from an earlier search over sites, shapes and spins, in r²SCAN and HSE06 in our DFT code. HSE06 relaxed it at that spin, aiming at forces under 0.05 eV/Å. Each method was then made self-consistent at that one structure and spin, from HSE06's orbitals. To show the one k-point's error, which is probably smaller in the hybrids, PBEsol was also run on a 2×2×2 Monkhorst–Pack mesh. The contact term includes VASP's perturbative term for the core's polarisation at O and Tc, which VASP finds with a GGA's potential in every method. It leaves out the frozen core's polarisation at Ge. No zero-field splitting is given, since this method can't give one for spins on heavier atoms or on separate anions. The calculation is scalar-relativistic, with no spin–orbit coupling, and so has no g shift and no orbital term. It has no vibrations either. Nuclear spins, moments and abundances are from EasySpin's table, after Stone (IAEA INDC(NDS)-0658 and 0650).", "lab_check": "For transition-metal guests' own nuclei, the method missed its check against 28 measured couplings: HSE06's median error in a coupling's size was 39%, with 8 within 30%. DD-PBE0's was 39%, r²SCAN's 51% and PBEsol's 48%. Even the 16 d³ and d⁵ ions of V to Fe, which have little orbital moment, were all too small in size in HSE06, by 30 to 57%. The 5 d⁷ and d⁸ ions of Co, Ni and Cu, whose orbital term is left out, were all too large, by 15 to 216%. For nuclei other than transition-metal guests' own, the method passed its check against 73 measured couplings of 45 centres: HSE06's median error in a coupling's size was 7%, with 65 within 30%. DD-PBE0's was 7%, r²SCAN's 10% and PBEsol's 19%. HSE06's median error in 16 measured quadrupole couplings' sizes was 8%, and 58 of 71 centres had the point group of their source's model. Signs weren't checked, and many of the measured values were read from abstracts or from others' tables. Another 8 measured centres have no finished calculation.", "known_error": "In tests in HSE06 on a few centres, the largest coupling of the atom with the most spin changed by up to 7% in a cell twice as large (5 centres, in SiC, AlN, Si₃N₄ and HfO₂), by up to 3% with a higher cutoff and finer grids (9 centres), and by under 1% when relaxed further (10). In the first two of those tests, weaker couplings changed by up to 11% and 6%. All of those were at the Γ point. For five more centres in smaller cells of InGaZnO₄, In₂O₃ and ZnO, three of them at a mean-value point, the higher cutoff and finer grids changed none by over 4%. In narrower gaps the spin reaches further, and the errors are larger: for Se⁺ in Si, in PBEsol, 512 sites on a mesh changed the nearest Si's coupling by about 20%, and a weaker one by over a factor of two. Each PAW file was tested on a few small radicals or free ions, against all-electron X2C in PySCF in the same functional, with the coupling's operator by our own code. Each isotope below has VASP's error in a for the worst test with s-like spin, and for the worst with pure p or d spin, whose a comes from polarisation alone, where there was such a test. Those errors are percentages of the all-electron HSE06 value, and a positive one lies on the side away from zero. With p or d spin, much of r²SCAN's and PBEsol's difference from HSE06 in a is this error in the core's treatment, so b and the atoms' spins compare the functionals more fairly. The field gradients weren't tested in that way. Quadrupole couplings of B, Zn, Ga, Ge and In may be somewhat off. Searching 47 defects again, with three times the random moves, found a state that was over 0.1 eV lower at 5 of their 154 stable charges (3%), all in oxides.", "definitions": "Couplings are for H = S·A·I, with the state's whole spin S, and include the sign of the isotope's magnetic moment. The isotropic part a is the contact term. The axial part b is half of the dipolar principal value of largest size, so an axial tensor has a + 2b along its axis and a − b across it. At g = 2, 28.0 MHz splits a line by 1 mT. Vzz is the electric field gradient's principal value of largest size, and η is |Vxx − Vyy|/|Vzz|. In the methods other than HSE06, b and Vzz are from the principal values whose axes lie nearest to HSE06's. An atom's spin is the net spin, in electrons, of all the space that is nearer to it than to any other atom, so a vacancy's is shared among its neighbours. The parts by angular momentum are those within its PAW sphere, which misses much of a diffuse orbital and can take in some of a neighbour's. Places are in Å from the defect's middle. They and the axes are in the Cartesian frame of the primitive cell below. A small v is a vacancy.", "notes": ["In PBEsol on the mesh a level is partly filled, or a filled one lies above an empty one, so there the state isn't a gapped ground state at this spin.", "Spin lies in the d shell of Tc. Except in high-spin d⁵ and octahedral d³, the missing orbital term can change its couplings by up to a factor of three, or even their sign."], "structure_in_HSE06": {"in_words": "One Tc lies on a 6-fold site of Ge, with 6 O at 2.00 to 2.01 Å.", "atoms_as_element_x_y_z_spin": ["Tc 0.00 0.00 0.00 1.63", "O 1.41 -1.41 0.00 0.07", "O -1.41 1.41 0.00 0.07", "O 0.89 0.89 1.57 0.05", "O -0.89 -0.89 1.57 0.05", "O -0.89 -0.89 -1.57 0.05", "O 0.89 0.89 -1.57 0.05"]}, "spin_on_all_atoms_by_element": {"HSE06": {"Ge": 0.01, "O": 0.36, "Tc": 1.62}, "DD-PBE0": {"Ge": 0.01, "O": 0.36, "Tc": 1.62}, "r²SCAN": {"Ge": 0.01, "O": 0.39, "Tc": 1.6}, "PBEsol": {"Ge": -0.01, "O": 0.44, "Tc": 1.57}, "PBEsol on the mesh": {"Ge": -0.05, "O": 0.42, "Tc": 1.62}}, "isotopes": {"⁹⁹Tc": {"I": "9/2", "γ/2π_MHz/T": 9.629, "Q_barn": -0.129, "natural_abundance_percent": 0.0, "tests_on_radicals": {"with pure d spin": {"all_electron_a_in_HSE06_MHz": -621, "VASP's_error_percent": {"HSE06": 1, "r²SCAN": 2, "PBEsol": 0}}}}, "¹⁷O": {"I": "5/2", "γ/2π_MHz/T": -5.774, "Q_barn": -0.0256, "natural_abundance_percent": 0.038, "tests_on_radicals": {"with s-like spin": {"all_electron_a_in_HSE06_MHz": -275, "VASP's_error_percent": {"HSE06": 3, "r²SCAN": 15, "PBEsol": 6}}, "with pure p spin": {"all_electron_a_in_HSE06_MHz": -58.8, "VASP's_error_percent": {"HSE06": 5, "r²SCAN": 69, "PBEsol": 19}}, "VASP's_error_in_b_in_HSE06_percent": 2}}, "⁷³Ge": {"I": "9/2", "γ/2π_MHz/T": -1.49, "Q_barn": -0.19, "natural_abundance_percent": 7.73, "tests_on_radicals": {"with s-like spin": {"all_electron_a_in_HSE06_MHz": -209, "VASP's_error_percent": {"HSE06": -3, "r²SCAN": -4, "PBEsol": 0}}, "with pure p spin": {"all_electron_a_in_HSE06_MHz": -60.2, "VASP's_error_percent": {"HSE06": -12, "r²SCAN": -18, "PBEsol": 1}}, "VASP's_error_in_b_in_HSE06_percent": -1}}}, "about_the_shells": "No symmetry was imposed on the runs. The approximate point group has those of the crystal's operations that keep the nearby atoms within 0.07 Å (0.2 Å in a flexible network, if its bonds match), and the main spins and their couplings within 15%, in HSE06 or on a mesh if one was run. Spins and tensors are averaged over it, since the supercell and its k-point often have less symmetry than the defect. Where they split like nuclei by more than that, the group found is too low. A shell is the nuclei of one element that lie about as far from the defect's middle and whose principal values match within about 5% of the largest, by symmetry or by chance. Its values are their mean, and its place, neighbours and axis are those of one of them. Only the defect's own atoms, those with the most spin and the most strongly coupled are given, and none that lies nearly as close to the defect's image in the next cell. The values are for one frozen structure, whose spin can be gathered on fewer atoms than ESR finds. A real centre that hops or tunnels between like distortions shows their average, and one on another of the host's sites may differ.", "approximate_point_group": "D2h", "shells": [{"nucleus": "⁹⁹Tc", "count": 1, "role": "the defect's own and the one with the most spin in HSE06", "place_Å": "0.00 0.00 0.00", "neighbours": "6 O at 2.00 to 2.01 Å", "spin_on_each_atom": {"HSE06": 1.625, "DD-PBE0": 1.625, "r²SCAN": 1.598, "PBEsol": 1.569, "PBEsol on the mesh": 1.623}, "spin_in_its_sphere_in_HSE06": {"s": 0.006, "p": 0.004, "d": 1.55, "f": 0.001}, "isotropic_a_MHz": {"HSE06": -386, "DD-PBE0": -400, "r²SCAN": -398, "PBEsol": -256, "PBEsol on the mesh": -267}, "core's_part_of_a_in_HSE06_MHz": -77.1, "axial_b_MHz": {"HSE06": 71.0, "DD-PBE0": 71.0, "r²SCAN": 64.8, "PBEsol": 62.6, "PBEsol on the mesh": 57.8}, "principal_values_in_HSE06_MHz": [-459, -454, -244], "axis_of_b_in_HSE06": "0.71 -0.71 0.00", "quadrupole_coupling_eQVzz/h_MHz": {"HSE06": -52.4, "DD-PBE0": -52.4, "r²SCAN": -48.1, "PBEsol": -43.5, "PBEsol on the mesh": -39.3}, "η_in_HSE06": 0.08}, {"nucleus": "¹⁷O", "count": 4, "place_Å": "-0.89 -0.89 1.57", "from_the_nearest_atom_with_the_most_spin_Å": 2.01, "neighbours": "2 Ge at 1.83 to 1.85 Å and 1 Tc at 2.01 Å", "spin_on_each_atom": {"HSE06": 0.052, "DD-PBE0": 0.052, "r²SCAN": 0.057, "PBEsol": 0.069, "PBEsol on the mesh": 0.071}, "spin_in_its_sphere_in_HSE06": {"p": 0.029}, "isotropic_a_MHz": {"HSE06": -0.38, "DD-PBE0": -0.37, "r²SCAN": -2.95, "PBEsol": 0.58, "PBEsol on the mesh": 1.25}, "core's_part_of_a_in_HSE06_MHz": 2.74, "axial_b_MHz": {"HSE06": -4.08, "DD-PBE0": -4.07, "r²SCAN": -4.33, "PBEsol": -4.97, "PBEsol on the mesh": -5.03}, "principal_values_in_HSE06_MHz": [-8.53, 4.06, 3.34], "axis_of_b_in_HSE06": "0.71 -0.71 0.00", "quadrupole_coupling_eQVzz/h_MHz": {"HSE06": 6.57, "DD-PBE0": 6.55, "r²SCAN": 6.33, "PBEsol": 6.22, "PBEsol on the mesh": 6.25}, "η_in_HSE06": 0.82}, {"nucleus": "¹⁷O", "count": 2, "place_Å": "-1.41 1.41 0.00", "from_the_nearest_atom_with_the_most_spin_Å": 2.0, "neighbours": "2 Ge at 1.84 Å and 1 Tc at 2.00 Å", "spin_on_each_atom": {"HSE06": 0.068, "DD-PBE0": 0.069, "r²SCAN": 0.073, "PBEsol": 0.079, "PBEsol on the mesh": 0.079}, "spin_in_its_sphere_in_HSE06": {"s": -0.001, "p": 0.02}, "isotropic_a_MHz": {"HSE06": 4.29, "DD-PBE0": 4.17, "r²SCAN": -0.27, "PBEsol": 5.02, "PBEsol on the mesh": 5.57}, "core's_part_of_a_in_HSE06_MHz": 2.07, "axial_b_MHz": {"HSE06": -2.78, "DD-PBE0": -2.77, "r²SCAN": -2.88, "PBEsol": -3.33, "PBEsol on the mesh": -3.43}, "principal_values_in_HSE06_MHz": [7.72, 6.41, -1.26], "axis_of_b_in_HSE06": "0.71 0.71 0.00", "quadrupole_coupling_eQVzz/h_MHz": {"HSE06": 7.16, "DD-PBE0": 7.15, "r²SCAN": 6.96, "PBEsol": 6.87, "PBEsol on the mesh": 6.82}, "η_in_HSE06": 0.38}, {"nucleus": "⁷³Ge", "count": 4, "place_Å": "2.22 -2.22 1.44", "from_the_nearest_atom_with_the_most_spin_Å": 3.46, "neighbours": "6 O at 1.84 to 1.92 Å", "spin_on_each_atom": {"HSE06": 0.005, "DD-PBE0": 0.005, "r²SCAN": 0.005, "PBEsol": 0.005, "PBEsol on the mesh": 0.004}, "spin_in_its_sphere_in_HSE06": {"s": 0.003, "p": 0.002, "d": 0.001}, "isotropic_a_MHz": {"HSE06": -5.07, "DD-PBE0": -5.05, "r²SCAN": -6.39, "PBEsol": -6.62, "PBEsol on the mesh": -4.55}, "axial_b_MHz": {"HSE06": -0.19, "DD-PBE0": -0.19, "r²SCAN": -0.19, "PBEsol": -0.18, "PBEsol on the mesh": -0.19}, "principal_values_in_HSE06_MHz": [-5.45, -4.9, -4.86], "axis_of_b_in_HSE06": "0.56 -0.56 0.61", "quadrupole_coupling_eQVzz/h_MHz": {"HSE06": 24.8, "DD-PBE0": 24.8, "r²SCAN": 23.1, "PBEsol": 22.1, "PBEsol on the mesh": 21.8}, "η_in_HSE06": 0.61}, {"nucleus": "⁷³Ge", "count": 2, "place_Å": "0.00 0.00 2.90", "from_the_nearest_atom_with_the_most_spin_Å": 2.9, "neighbours": "6 O at 1.83 to 1.93 Å", "spin_on_each_atom": {"HSE06": -0.002, "DD-PBE0": -0.002, "r²SCAN": -0.003, "PBEsol": 0.003, "PBEsol on the mesh": 0.0}, "spin_in_its_sphere_in_HSE06": {"s": -0.002}, "isotropic_a_MHz": {"HSE06": 4.77, "DD-PBE0": 4.76, "r²SCAN": 5.86, "PBEsol": -4.42, "PBEsol on the mesh": 2.28}, "axial_b_MHz": {"HSE06": 0.09, "DD-PBE0": 0.09, "r²SCAN": 0.1, "PBEsol": 0.1, "PBEsol on the mesh": 0.11}, "principal_values_in_HSE06_MHz": [4.95, 4.77, 4.6], "quadrupole_coupling_eQVzz/h_MHz": {"HSE06": -29.0, "DD-PBE0": -29.0, "r²SCAN": -26.8, "PBEsol": -25.2, "PBEsol on the mesh": -25.2}, "η_in_HSE06": 0.31}, {"nucleus": "⁷³Ge", "count": 4, "caution": "Some of these results are doubtful; see the notes after them.", "place_Å": "2.19 2.19 1.45", "from_the_nearest_atom_with_the_most_spin_Å": 3.42, "neighbours": "6 O at 1.85 to 1.93 Å", "spin_on_each_atom": {"HSE06": -0.001, "DD-PBE0": -0.001, "r²SCAN": -0.002, "PBEsol": -0.005, "PBEsol on the mesh": -0.003}, "spin_in_its_sphere_in_HSE06": {"s": -0.001}, "isotropic_a_MHz": {"HSE06": 2.44, "DD-PBE0": 2.41, "r²SCAN": 5.5, "PBEsol": 13.1, "PBEsol on the mesh": 8.28}, "axial_b_MHz": {"HSE06": -0.05, "DD-PBE0": -0.05, "r²SCAN": -0.05, "PBEsol": -0.06, "PBEsol on the mesh": -0.07}, "principal_values_in_HSE06_MHz": [2.54, 2.45, 2.34], "quadrupole_coupling_eQVzz/h_MHz": {"HSE06": 11.1, "DD-PBE0": 11.1, "r²SCAN": 10.5, "PBEsol": 10.8, "PBEsol on the mesh": 10.6}, "η_in_HSE06": 0.64, "notes_on_the_results": {"caution": ["Between the one k-point and the mesh, PBEsol differs by over a third in this shell's largest hyperfine coupling, so every method is rough there."]}}, {"nucleus": "¹⁷O", "count": 8, "place_Å": "3.57 -0.85 1.44", "from_the_nearest_atom_with_the_most_spin_Å": 3.94, "neighbours": "3 Ge at 1.87 to 1.92 Å", "spin_on_each_atom": {"HSE06": 0.002, "DD-PBE0": 0.002, "r²SCAN": 0.002, "PBEsol": 0.002, "PBEsol on the mesh": 0.002}, "spin_in_its_sphere_in_HSE06": {"p": 0.001}, "isotropic_a_MHz": {"HSE06": -1.3, "DD-PBE0": -1.3, "r²SCAN": -1.59, "PBEsol": -1.28, "PBEsol on the mesh": -0.05}, "core's_part_of_a_in_HSE06_MHz": 0.07, "axial_b_MHz": {"HSE06": -0.26, "DD-PBE0": -0.26, "r²SCAN": -0.27, "PBEsol": -0.3, "PBEsol on the mesh": -0.32}, "principal_values_in_HSE06_MHz": [-1.81, -1.07, -1.02], "axis_of_b_in_HSE06": "0.95 -0.02 0.30", "quadrupole_coupling_eQVzz/h_MHz": {"HSE06": 7.97, "DD-PBE0": 7.96, "r²SCAN": 7.78, "PBEsol": 7.73, "PBEsol on the mesh": 7.75}, "η_in_HSE06": 0.05}, {"nucleus": "¹⁷O", "count": 4, "place_Å": "-1.37 1.37 2.88", "from_the_nearest_atom_with_the_most_spin_Å": 3.47, "neighbours": "3 Ge at 1.85 to 1.93 Å", "spin_on_each_atom": {"HSE06": 0.0, "DD-PBE0": 0.0, "r²SCAN": 0.0, "PBEsol": 0.002, "PBEsol on the mesh": 0.001}, "isotropic_a_MHz": {"HSE06": -0.72, "DD-PBE0": -0.72, "r²SCAN": -1.13, "PBEsol": -2.8, "PBEsol on the mesh": -0.79}, "core's_part_of_a_in_HSE06_MHz": -0.01, "axial_b_MHz": {"HSE06": -0.27, "DD-PBE0": -0.27, "r²SCAN": -0.27, "PBEsol": -0.28, "PBEsol on the mesh": -0.29}, "principal_values_in_HSE06_MHz": [-1.26, -0.57, -0.33], "axis_of_b_in_HSE06": "-0.32 0.32 0.89", "quadrupole_coupling_eQVzz/h_MHz": {"HSE06": 7.96, "DD-PBE0": 7.95, "r²SCAN": 7.8, "PBEsol": 7.75, "PBEsol on the mesh": 7.74}, "η_in_HSE06": 0.02}], "agreement_between_methods": {"about": "Each is against HSE06. The overlap is 1 − Σ|s − s′|/Σ(|s| + |s′|) over all atoms, and is 1 where their spins are the same. The counts and the mean are over the shells above that have a principal value of 5 MHz or more in HSE06, and the mean is of the changes' sizes, in the principal value whose axis lies nearest to that of HSE06's largest. DD-PBE0 has nearly HSE06's share of exact exchange in this host, so their agreement is little test.", "DD-PBE0": {"overlap_of_the_atoms'_spins": 1.0, "shells_with_the_same_sign_of_a": "4 of 4", "same_strongest_shell": true, "mean_change_in_the_largest_principal_value_percent": 1}, "r²SCAN": {"overlap_of_the_atoms'_spins": 0.98, "shells_with_the_same_sign_of_a": "3 of 4", "same_strongest_shell": true, "mean_change_in_the_largest_principal_value_percent": 31}, "PBEsol": {"overlap_of_the_atoms'_spins": 0.94, "shells_with_the_same_sign_of_a": "3 of 4", "same_strongest_shell": true, "mean_change_in_the_largest_principal_value_percent": 21}}, "host_crystal": {"space_group": "P4_2/mnm", "primitive_cell_Å": ["0.0000 0.0000 2.8701", "4.4116 0.0000 0.0000", "0.0000 4.4116 0.0000"], "supercell_matrix": [[3, 0, 2], [-3, 2, 0], [-3, 0, 2]], "nearest_image_Å": 12.3}, "run_times": ["a rough start in PBEsol or PBEsol+U, an HSE06 relaxation, and the couplings in HSE06 and then in the three other methods, and in PBEsol on a mesh, in VASP (144 atoms): 17,716 s on 16 vCPUs (AMD EPYC)."]}